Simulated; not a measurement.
{"formula": "Ag3In2(PO4)3", "space_group": "C2/c", "property": "lattice thermal conductivity", "of": {"temperature_K": 300}, "method": {"name": "the phonons' Boltzmann equation with three-phonon, four-phonon and isotope scattering, and wave-like tunnelling between branches, on forces from r²SCAN", "program": "The DFT code, phono3py 4.13 and FourPhonon 1.3, with our own scripts for the force constants", "known_error": "In our test of r²SCAN near 300 K on 7 crystals with such strongly damped phonons, it was typically a factor of 1.4 from the measured value, and mostly too low."}, "notes": ["The crystal is taken as perfectly ordered, and any mixing of its elements on one kind of site, as in a solid solution, would usually lower the conductivity, and greatly if their masses differ widely.", "The conductivity is a mean over directions, for the perfect lattice as it is at 0 K, whether or not that survives to this temperature.", "The force constants were fitted to the forces in 70 randomly displaced supercells, with Born charges found by perturbation theory with r²SCAN.", "The strongest bonds set the cubic forces' share, which says little of a loosely held atom.", "The carriers' medians are weighted by the heat that each mode carries, and that of the free path needn't be the product of the other two. These medians follow whichever modes still carry the heat, so more scattering can raise them.", "Branches are counted from the lowest at each wavevector.", "The phonons' mesh has 126 wavevectors, and a listed mode's share of the heat is that of all its equivalent wavevectors together. The modes nearest Γ also stand for the longer waves that the mesh misses, so their shares, and those of the lowest frequencies, depend on the mesh. The four-phonon rates are sampled at random, so the lifetime and share of a mode that is scattered mostly that way can be far off.", "Tunnelling between branches is in the conductivity, and is left out of the shares of the heat and of the medians.", "An element's sites are numbered in the order in which the structure lists them.", "Wavevectors q are in the reciprocal axes of the conventional cell.", "The remaining notes are on the crystal's structure and ground state.", "r²SCAN puts Cu's and Ag's filled d levels too high, so such a compound's gap is typically 0.8 to 1.5 eV too narrow, and can close."], "caution": "Some of these results are doubtful; see the notes after them.", "structure": {"cell": {"a": 12.635, "b": 12.875, "c": 6.621, "beta": 113.61}, "sites": [["Ag", "4a", 0, 0, 0], ["Ag", "4e", 0, 0.2188, 0.25], ["Ag", "4e", 0, 0.4976, 0.25], ["In", "8f", 0.2276, 0.3439, 0.1533], ["P", "4e", 0, 0.7695, 0.25], ["P", "8f", 0.2401, 0.3986, 0.6371], ["O", "8f", 0.0522, 0.3009, 0.9555], ["O", "8f", 0.0904, 0.1583, 0.7203], ["O", "8f", 0.1386, 0.0727, 0.3344], ["O", "8f", 0.1684, 0.4984, 0.6298], ["O", "8f", 0.1758, 0.3383, 0.4205], ["O", "8f", 0.241, 0.329, 0.8307]], "relaxed_in": "r²SCAN", "starting_structure": "a calculated one from the Materials Project"}, "values": {"conductivity_W_per_m_K": 0.87, "conductivity_by_axis_W_per_m_K": {"a": 0.91, "b": 0.75, "c": 0.86}, "principal_conductivities_W_per_m_K": [0.75, 0.82, 1.0], "isotopically_pure_conductivity_W_per_m_K": 0.87, "conductivity_in_100_nm_grains_W_per_m_K": 0.84, "conductivity_by_axis_within_one_100_nm_grain_W_per_m_K": {"a": 0.89, "b": 0.72, "c": 0.83}, "frequency_below_which_heat_is_carried_in_100_nm_grains_cm-1": {"50%": 82, "90%": 357}, "percent_of_heat_by_the_lowest_three_branches_in_100_nm_grains": 28, "lattice_thermal_diffusivity_mm2_per_s": 0.36, "isochoric_heat_capacity_MJ_per_m3_K": 2.38, "heat_carriers": {"median_free_path_nm": 1.1, "median_speed_km_per_s": 1.3, "median_lifetime_ps": 1.1, "percent_of_heat_capacity_that_carries_half_the_heat": 3.8}, "frequency_below_which_heat_is_carried_cm-1": {"50%": 72, "90%": 350}, "percent_of_heat_by_frequency_cm-1": {"0 to 100": 61, "100 to 200": 20, "200 to 300": 7, "300 to 400": 5, "400 to 500": 2, "500 to 600": 2, "over 600": 3}, "percent_of_heat_by_branch": {"1": 9, "2": 15, "3": 7, "4": 2, "5": 6, "6": 1, "7 to 120": 60}, "modes_that_carry_the_most_heat": [{"branch": 2, "at": "q = (0, 1/3, 0)", "equivalent_wavevectors": 2, "frequency_cm-1": 21, "speed_km_per_s": 2.3, "lifetime_ps": 15, "percent_of_heat": 5.3}, {"branch": 1, "at": "q = (0, 0, 1/7)", "equivalent_wavevectors": 2, "frequency_cm-1": 20, "speed_km_per_s": 2.2, "lifetime_ps": 14, "percent_of_heat": 3.8}, {"branch": 5, "at": "q = (0, 0, 1/7)", "equivalent_wavevectors": 2, "frequency_cm-1": 40, "speed_km_per_s": 3.8, "lifetime_ps": 4.3, "percent_of_heat": 3.5}, {"branch": 2, "at": "q = (0, 0, 1/7)", "equivalent_wavevectors": 2, "frequency_cm-1": 21, "speed_km_per_s": 2.6, "lifetime_ps": 8.5, "percent_of_heat": 3.3}, {"branch": 2, "at": "q = (1/3, 0, 0)", "equivalent_wavevectors": 2, "frequency_cm-1": 21, "speed_km_per_s": 2.1, "lifetime_ps": 8.7, "percent_of_heat": 2.8}, {"branch": 1, "at": "q = (1/3, 0, −1/7)", "equivalent_wavevectors": 2, "frequency_cm-1": 22, "speed_km_per_s": 2.0, "lifetime_ps": 9.9, "percent_of_heat": 2.7}, {"branch": 2, "at": "q = (0, 1/3, 1/7)", "equivalent_wavevectors": 4, "frequency_cm-1": 27, "speed_km_per_s": 1.9, "lifetime_ps": 5.5, "percent_of_heat": 2.3}, {"branch": 3, "at": "q = (1/3, 1/3, −1/7)", "equivalent_wavevectors": 4, "frequency_cm-1": 33, "speed_km_per_s": 1.9, "lifetime_ps": 4.3, "percent_of_heat": 1.8}], "heat_capacity_weighted_anharmonic_linewidth_percent_of_frequency": 6.0, "cubic_forces_at_classical_thermal_displacements_percent_of_harmonic": 14, "four_phonon_percent_of_heat_carrying_phonons_scattering": 22, "tunnelling_percent_of_conductivity": 57}, "ground_state": {"method": "r²SCAN", "program": "dft", "energy_above_hull_meV_per_atom": 0, "magnetic_order": "none"}, "notes_on_the_results": {"notes": ["The direction of the lowest principal value lies along b.", "The conductivity would be 16% higher without four-phonon scattering, and unchanged in the relaxation-time approximation.", "Our own correction for the longest sound waves, which phono3py's mesh samples poorly, gives 6% of the conductivity.", "The grains' walls are taken to scatter every phonon. The conductivity in grains includes 0.49 W/(m K) of tunnelling, which was calculated again with the walls' scattering added to the modes' widths. The values by axis within one grain include tunnelling.", "Tunnelling isn't calculated again for the mean values without four-phonon scattering and with one isotope of each element, but is held at 0.49 W/(m K).", "By the fitted force constants, the lowest optical mode at Γ is 26 cm⁻¹, moving the atoms mostly along b, with 99% of its kinetic energy on Ag (99% on Ag3); and the lowest mode of the waves that double the cell, at q = (1/2, 1/2, 0), is 25 cm⁻¹, moving the atoms mostly along b, with 99% of its kinetic energy on Ag (98% on Ag3). Under 40 cm⁻¹ the fit can be off by tens of cm⁻¹, and can hide a weak instability. A mode can be low because its atoms are heavy, so these shares needn't show which atom is held most loosely.", "At 300 K its phonons are strongly damped. Heat then also shifts their frequencies, which is left out, and can change the value by a third or more.", "A separate calculation of its harmonic spectrum, by frozen waves, found no imaginary mode at its own wavevectors."]}, "run_times": {"this_property": ["Drawing of randomly displaced supercells: 6 s on 4 vCPUs (Intel Xeon).", "r²SCAN single point, 74 runs: from 17 s (120 atoms, 4 k-points) to 3.0 min (200 atoms, 9 k-points) on 16 vCPUs (Intel Xeon), summing to 71 min.", "r²SCAN DFPT permittivity and Born charges with their ground state (40 atoms, 36 k-points, further k-points of its own for the field's response): 4.1 min on 16 vCPUs (Intel Xeon).", "phono3py and FourPhonon, phonon Boltzmann transport with three-phonon scattering and randomly sampled four-phonon processes, after a fit of force constants to given forces (40 atoms, 126 three-phonon q-points): 16 min on 16 vCPUs (AMD EPYC).", "Together these used 24 vCPU-hours."]}}